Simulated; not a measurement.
{"material": "Mo3Al", "space_group": "Pm-3n (223)", "method": "Plane-wave PAW DFT in our DFT code, on a perfect, fully ordered crystal, which may really be disordered, or stable only at another pressure or temperature. The main method, r²SCAN, relaxed it at 0 K within its space group, and searched its primitive cell for a lower electronic or magnetic state. Its Fermi surface is in r²SCAN, PBEsol, LAK (the meta-GGA of Lebeda, Aschebrock and Kümmel), HSE06 and r²SCAN with spin–orbit coupling, all from that structure and any moments, with no further search. Spin–orbit coupling is left out unless it's named. The interpolated bands were cut into sheets at a row of energies, for a thermal mean at 295 K, and Chambers's formula was summed over the electrons' semiclassical orbits on them, without magnetic breakdown. Except in any section on phonons, the scattering isn't calculated. Every state is assumed to have either the same mean free path λ or the same relaxation time, whose size then cancels from the weak-field Hall coefficient.", "definitions": "The Hall tensor R is that of E = (R B) × J, and is negative for electrons. Its mean is a third of its trace. The Hall density is 1/|eR|, from that mean, and counts the carriers only for a single round pocket. ρλ is the resistivity times an equal path, and its mean is that of the mean conductivity. The Hall mobility is the size of the mean R over the mean resistivity, so in an anisotropic metal it mixes directions. It's left out where the anisotropy is extreme, or puts it above the mobility for every choice of axes. The ballistic conductance is per area of the named plane. x lies along a, y in the plane of a and b, and z at right angles to both.", "tests": "Our tests, as shares of a Hall tensor's largest component (or of 0.5e-10 m³/C, if that is more), for assumed scattering: in the main method, finer meshes and sheets moved about 4,000 metals' tensors at 0 K by a median 0.3%, about one in 100 by over 10%, and the worst by 56%. Our own sum over the triangles stands in for the orbits where the usual sheets failed, where ρλ differs over tenfold between directions, or where the tensors at 0 and 295 K lie very far apart. In PBEsol, VASP with BoltzTraP2 repeated 131 cells of up to 8 atoms within a median 2.5% for equal paths and 5% for equal times, though a tenth were over about 20% off, and the worst 73%. The finer settings moved the mean transverse magnetoresistance at 100 T nm by a median 0.3% of itself and up to 20%, where it's over 0.001%. HSE06's k-mesh is twice as coarse as the others', and neither it nor the phonons' meshes were tested.", "lab_check": "Our Hall coefficients missed their lab check, which was fixed beforehand for equal paths. In 15 nonmagnetic compounds at room temperature, two of them silicides and none an aluminide, the main method's differed from the measured ones by a median 59%, with one sign wrong, and 5 of 14 elements' signs were wrong too. For equal times the compounds' differed by 57%, with no sign wrong. With the phonons' own scattering they differed by 39%, with no sign wrong, in the 14 that gave a value. Most of the measurements are of films or were read off figures, and three doubtful ones were left out. Other studies of three of our worst misses, which we looked for only afterwards, differ from those used by up to tenfold and lie nearer to ours, so these figures may overstate our errors up to twofold.", "series": ["The Al–Mo system: Hall coefficients", "Crystals in Pm-3n with 6 Mo and 2 X in the primitive cell: Hall coefficients"], "doubts": ["Some of these results are doubtful; see the notes after them."], "with_the_phonons'_scattering": {"method": "The linearised Boltzmann equation was solved at 295 K, at each functional's own 0 K lattice and without spin–orbit coupling, with harmonic phonons and their couplings from density-functional perturbation theory. It leaves out thermal expansion, anharmonicity, defects and all other scattering. The mean free path is ρλ over the resistivity, averaged over three axes.", "doubts": ["Some of these results are doubtful; see the notes after them."], "by_method": {"r²SCAN": {"Hall_coefficient_1e-10_m3_C": 0.102, "resistivity_uohm_cm": 21.3, "mean_free_path_nm": 6.75, "Hall_mobility_cm2_V_s": 0.48, "cell_lengths_A": [4.946, 4.946, 4.946]}}, "the_resistivity's_lab_check": "This method missed its lab check. At room temperature the main method differed from the measured phonon-limited resistivities of 10 compounds by a factor of 1.6 on average (7 too low). Studies of one compound can differ by 70%. It differed from 16 less certain values, most of which include defects' resistance, by a factor of 1.9 on average (15 too low).", "notes_on_the_results": {"doubts": ["In r²SCAN the program puts the Hall tensor's numerical error at over 5%."]}}, "Hall_coefficient_at_295_K_for_assumed_scattering_1e-10_m3_C": {"r²SCAN": {"equal_mean_free_paths": -1.8, "equal_relaxation_times": -0.035}, "PBEsol": {"equal_mean_free_paths": -1.49, "equal_relaxation_times": 0.214}, "LAK": {"equal_mean_free_paths": -2.06, "equal_relaxation_times": -0.346}, "HSE06": {"equal_mean_free_paths": -2.03, "equal_relaxation_times": -0.367}, "r²SCAN with spin–orbit coupling": {"equal_mean_free_paths": -1.8, "equal_relaxation_times": -0.115}}, "its_mean_for_equal_paths": {"sign": "All 5 methods with a value have it negative, though they share that assumption.", "range_across_methods_1e-10_m3_C": 0.57, "as_percent_of_their_mean_size": 31.0, "equal_times_give_the_opposite_sign_in": ["PBEsol"]}, "by_band_in_r²SCAN_for_equal_paths": {"about": "The bands near the Fermi level, upwards in energy, but for those with next to no part. Two that a screw axis sticks together on a face of the zone count as one.", "bands": [{"percent_of_the_conductivity": 41.1, "part_of_the_mean_Hall_coefficient_1e-10_m3_C": 0.477}, {"percent_of_the_conductivity": 39.5, "part_of_the_mean_Hall_coefficient_1e-10_m3_C": 0.015}, {"percent_of_the_conductivity": 11.5, "part_of_the_mean_Hall_coefficient_1e-10_m3_C": -1.59}, {"percent_of_the_conductivity": 7.9, "part_of_the_mean_Hall_coefficient_1e-10_m3_C": -0.695}]}, "magnetoresistance": {"about": "The rise of the resistivity in a field, in % and to no finer than 0.001, for equal paths. It depends only on the field times the path. A mean is over fields and currents along x, y and z. These values have no lab check.", "transverse_mean": {"r²SCAN": {"100 T nm": 1.6, "1000 T nm": 35.0}, "PBEsol": {"100 T nm": 1.6, "1000 T nm": 35.0}, "LAK": {"100 T nm": 1.7, "1000 T nm": 34.0}, "HSE06": {"100 T nm": 1.6, "1000 T nm": 33.0}, "r²SCAN with spin–orbit coupling": {"100 T nm": 1.5, "1000 T nm": 34.0}}, "longitudinal_mean": {"r²SCAN": {"100 T nm": 0.46, "1000 T nm": 3.6}, "PBEsol": {"100 T nm": 0.47, "1000 T nm": 3.7}, "LAK": {"100 T nm": 0.47, "1000 T nm": 3.7}, "HSE06": {"100 T nm": 0.46, "1000 T nm": 3.6}, "r²SCAN with spin–orbit coupling": {"100 T nm": 0.33, "1000 T nm": 3.2}}}, "Fermi_surface": {"r²SCAN": {"rho_lambda_1e-16_ohm_m2": 14.4, "mean_speed_1e5_m_s": 5.21, "ballistic_conductance_1e15_S_m2": {"(001)": 0.564, "(110)": 0.494, "(111)": 0.504}}, "PBEsol": {"rho_lambda_1e-16_ohm_m2": 14.6, "mean_speed_1e5_m_s": 5.02, "ballistic_conductance_1e15_S_m2": {"(001)": 0.554, "(110)": 0.488, "(111)": 0.497}}, "LAK": {"rho_lambda_1e-16_ohm_m2": 14.0, "mean_speed_1e5_m_s": 5.17, "ballistic_conductance_1e15_S_m2": {"(001)": 0.581, "(110)": 0.507, "(111)": 0.519}}, "HSE06": {"rho_lambda_1e-16_ohm_m2": 14.2, "mean_speed_1e5_m_s": 5.95, "ballistic_conductance_1e15_S_m2": {"(001)": 0.574, "(110)": 0.498, "(111)": 0.513}}, "r²SCAN with spin–orbit coupling": {"rho_lambda_1e-16_ohm_m2": 14.5, "mean_speed_1e5_m_s": 5.15, "ballistic_conductance_1e15_S_m2": {"(001)": 0.561, "(110)": 0.491, "(111)": 0.502}}}, "at_0_K": {"Hall_coefficient_1e-10_m3_C": {"r²SCAN": {"equal_mean_free_paths": -1.86, "equal_relaxation_times": -0.052}}, "largest_change_of_a_component_with_finer_meshes_and_sheets_in_r²SCAN": {"equal_mean_free_paths": {"1e-10_m3_C": 0.005, "percent_of_the_largest_component": 0.3}, "equal_relaxation_times": {"1e-10_m3_C": 0.006, "percent_of_the_largest_component": 12.0}}}, "second_code": {"method": "VASP 6.6.1's PBEsol bands on the same structure, interpolated by BoltzTraP2 and summed at 295 K by our own code. That interpolation converges slowly where bands cross, so its values on a coarser mesh are given too.", "Hall_coefficient_1e-10_m3_C_from_1330_distinct_k_points": {"equal_mean_free_paths": -1.51, "equal_relaxation_times": 0.175}, "Hall_coefficient_1e-10_m3_C_from_680_distinct_k_points": {"equal_mean_free_paths": -1.45, "equal_relaxation_times": 0.505}, "largest_difference_from_dft's_PBEsol_as_percent_of_its_largest_component": {"equal_mean_free_paths": 1.3, "equal_relaxation_times": 18.0}}, "copper_calculated_likewise": {"Hall_coefficient_at_295_K_1e-10_m3_C": {"with_the_phonons'_scattering": {"r²SCAN": -0.399, "PBEsol": -0.389, "RPBE": -0.477}, "equal_mean_free_paths": {"r²SCAN": -0.357, "PBEsol": -0.358, "LAK": -0.35, "HSE06": -0.375}, "equal_relaxation_times": {"r²SCAN": -0.452, "PBEsol": -0.453, "LAK": -0.444, "HSE06": -0.472}}, "transverse_magnetoresistance_at_100_T_nm_percent": {"r²SCAN": 0.027, "PBEsol": 0.027, "LAK": 0.027, "HSE06": 0.028}}, "structure_in_r²SCAN": {"conventional_cell": {"lengths_A": [4.9461, 4.9461, 4.9461], "angles_deg": [90.0, 90.0, 90.0]}, "primitive_vectors_A": [[4.9461, 0.0, 0.0], [0.0, 4.9461, 0.0], [0.0, 0.0, 4.9461]], "fractional_sites": [["Al", 0.0, 0.0, 0.0], ["Al", 0.5, 0.5, 0.5], ["Mo", 0.25, 0.0, 0.5], ["Mo", 0.75, 0.0, 0.5], ["Mo", 0.0, 0.5, 0.25], ["Mo", 0.0, 0.5, 0.75], ["Mo", 0.5, 0.75, 0.0], ["Mo", 0.5, 0.25, 0.0]]}, "notes_on_the_results": {"doubts": ["In HSE06 the program warned of a possible lower state, with a gap or unpaired spins, though true metals can get that warning too. None was searched for.", "The mean Hall coefficient's sign depends on the scattering: r²SCAN's for equal paths is the opposite of that for the phonons' own scattering in r²SCAN, and so may be wrong."]}, "run_times": ["r²SCAN relaxation of the crystal, with a search for lower electronic states, in our DFT code (8 atoms): 35 s on 16 vCPUs (AMD EPYC).", "r²SCAN Fermi sheets at 295 K, with their orbits in a magnetic field, in our DFT code (8 atoms): 579 s on 16 vCPUs (AMD EPYC).", "r²SCAN Fermi sheets at 0 K, with their orbits in a magnetic field, in our DFT code, 2 runs (8 atoms): 15 to 36 s each on 16 vCPUs (Intel Xeon).", "PBEsol Fermi sheets at 295 K, with their orbits in a magnetic field, in our DFT code (8 atoms): 194 s on 16 vCPUs (Intel Xeon).", "LAK Fermi sheets at 295 K, with their orbits in a magnetic field, in our DFT code (8 atoms): 278 s on 16 vCPUs (Intel Xeon).", "HSE06 Fermi sheets at 295 K, with their orbits in a magnetic field, in our DFT code (8 atoms): 553 s on 16 vCPUs (Intel Xeon).", "r²SCAN with spin–orbit coupling Fermi sheets at 295 K, with their orbits in a magnetic field, in our DFT code (8 atoms): 97 s on 16 vCPUs (AMD EPYC).", "r²SCAN phonons and their Hall coefficient, in our DFT code (8 atoms): 832 s on 32 vCPUs (Intel Xeon)."]}